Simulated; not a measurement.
{"formula": "CaCu3O4", "space_group": "Cmmm", "property": "orbital make-up of the electronic states", "method": {"name": "r²SCAN+U (U = 3 eV on Cu), with Löwdin's projections of the states", "program": "our DFT code", "known_error": "In our tests on eleven compounds of Cr to Ni, VASP's U, which acts on other orbitals than our DFT code's, gave the d states 1 to 9 points more of the valence edge, in one made the lowest empty state another band's, and moved the d states' centre up by up to 0.4 eV and the anion's p down by up to 0.6 in the five where those were compared, while another choice of orbitals often changes a share by 10 to 60% of itself."}, "notes": ["Our DFT code projects the states on free atoms' orbitals, made orthogonal by Löwdin's method, and our own script averages over energy, so counts and shares are approximate.", "A shell's centre is the mean energy of the middle 80% of its filled states, over all its element's atoms, and its marks are the means around their 10% and 90% points. Its count includes its share of the bonds, so a formally empty shell has one too.", "What a shell has below the lowest energy that is counted, as in the 2s bands of N, O and F, is left out, so its count can be short.", "Energies are from the valence-band top, and states are counted down to −12 eV. A shell may have gaps between its marks, so its centre is a mean and needn't be a level. Weight in a distant band can pull a mark far out, and the centre too.", "The U lowers the filled states of the shell that it acts on and raises the empty ones, so these figures depend on its size.", "The shares of the highest filled and the lowest empty state are means over any states that are degenerate with them. Those within 0.3 eV can differ, since a flatter band nearby can outweigh that state.", "The rest of the states lies in shells that aren't named, such as most elements' outer s, or in no orbital, as between the atoms. Most metals' empty p shells aren't projected on, so their neighbours' counts and shares take in part of that weight.", "The empty d shell of Ca is projected on for the shares, and not for the counts.", "The d shell of Ca is wide enough to take in part of the neighbours' states, so its weight in the filled states can be too high.", "The remaining notes are on the crystal's structure and ground state.", "A non-collinear magnetic order, of which none was calculated, may be lower.", "In our tests on ten oxides and oxychlorides of divalent Cu, the gap in r²SCAN with a U missed measured ones by 0.4 eV on average, and was from 1.0 too narrow to 0.4 too wide.", "r²SCAN+U can choose the wrong magnetic order, or give one to a crystal that really has none."], "caution": "The crystal's structure or ground state is in some doubt; see the notes after the results.", "structure": {"cell": {"a": 5.436, "b": 10.862, "c": 3.262}, "sites": [["Ca", "2a", 0, 0, 0], ["Cu", "2c", 0.5, 0, 0.5], ["Cu", "4j", 0, 0.2509, 0.5], ["O", "8q", 0.2467, 0.1236, 0.5]], "relaxed_in": "r²SCAN+U (U = 3 eV on Cu)", "starting_structure": "a calculated one from the Alexandria database"}, "values": {"filled_shells": {"Cu 3d": {"electrons_per_atom": 9.2, "centre_eV": -3.98, "lower_mark_eV": -6.0, "upper_mark_eV": -1.9}, "O 2p": {"electrons_per_atom": 5.2, "centre_eV": -3.14, "lower_mark_eV": -6.2, "upper_mark_eV": -0.9}}, "shares_within_0.3_eV_of_the_valence_band_top_percent": {"O 2p": 74, "Cu 3d": 22, "Ca 3d": 1, "the rest": 3}, "shares_within_0.3_eV_of_the_conduction_band_bottom_percent": {"Cu 3d": 64, "O 2p": 24, "Ca 3d": 1, "the rest": 11}, "shares_of_the_highest_filled_state_percent": {"O 2p": 76, "Cu 3d": 21, "Ca 3d": 1, "the rest": 2}, "shares_of_the_lowest_empty_state_percent": {"Cu 3d": 68, "O 2p": 17, "Ca 3d": 2, "the rest": 13}}, "ground_state": {"method": "r²SCAN+U", "program": "our DFT code", "energy_above_hull_meV_per_atom": 60, "magnetic_order": "antiferromagnetic"}, "notes_on_the_results": {"notes": ["The remaining notes are on the crystal's structure and ground state.", "The crystal lies 60 meV per atom above another structure of this formula, one from the Materials Project in space group Pm-3n.", "The electrons with a U may settle in several states, and this is the lowest that a search found in this cell."]}, "run_times": {"this_property": ["Our DFT code, r²SCAN+U single point with density of states, 2 runs (16 atoms, 100 k-points, 1,296-point k-mesh for the density of states, spin-polarised): 30 to 36 s each on 16 vCPUs (AMD EPYC).", "Of these, the runs added for the analysis of the shells (methods run: r²SCAN+U) used 8.0 vCPU-minutes.", "Of these, the runs added for the analysis of the band edges (methods run: r²SCAN+U) used 9.6 vCPU-minutes.", "A calculation may also rest on runs that weren't added for it."]}}